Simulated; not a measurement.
{"formula": "Sr2Pd4GeBi3", "space_group": "P-4m2", "property": "plasma frequency and Fermi velocity", "method": {"name": "r²SCAN", "program": "The DFT code and BoltzTraP2 26.3.1", "known_error": "In our tests on 28 metals, its plasma frequencies missed the measured ones by 13% in the median and were mostly too high, most of all in the magnets Fe and FeSn, at 1.7 and 2.6 times the measured."}, "notes": ["BoltzTraP2 interpolated the bands from 550 irreducible k-points. The sums over the Fermi surface are at 300 K, without spin–orbit coupling. The plasma frequency is Drude's, unscreened. All electrons are taken to have one mean free path λ, which isn't calculated. Correlations that make electrons heavier are left out."], "values": {"plasma_frequency_eV": 4.3, "rms_fermi_velocity_1e5_m_per_s": 5.74, "resistivity_times_mean_free_path_1e-16_ohm_m2": 16.2, "lowest_plasma_frequency_eV": 2.74, "highest_plasma_frequency_eV": 4.89, "resistivity_times_mean_free_path_along_best_axis_1e-16_ohm_m2": 12.8, "resistivity_times_mean_free_path_along_worst_axis_1e-16_ohm_m2": 34.8}, "structure": {"cell": {"a": 4.726, "c": 10.817}, "sites": [["Sr", "2g", 0, 0.5, 0.2494], ["Pd", "1a", 0, 0, 0], ["Pd", "1b", 0.5, 0.5, 0], ["Pd", "2g", 0, 0.5, 0.6173], ["Ge", "1c", 0.5, 0.5, 0.5], ["Bi", "1d", 0, 0, 0.5], ["Bi", "2g", 0, 0.5, 0.8693]], "relaxed_in": "r²SCAN", "starting_structure": "a calculated one from the Alexandria database"}, "ground_state": {"method": "r²SCAN", "program": "dft", "energy_above_hull_meV_per_atom": 68, "magnetic_order": "none"}, "notes_on_the_results": {"notes": ["The plasma frequency is 4.89 eV in the ab plane and 2.74 along c, with a root mean square of 4.30. On their own k-mesh, these sums have 0.52 states per eV and atom at the Fermi level.", "The resistivity times λ is 12.8 × 10⁻¹⁶ Ω m² in the ab plane and 34.8 along c, with a harmonic mean of 16.2."]}, "run_times": {"this_property": ["r²SCAN single point with band energies (10 atoms, 196 k-points, bands at 40 k-points): 29 s on 4 vCPUs (AMD EPYC).", "r²SCAN single point with band energies, 6 runs (10 atoms, 196 k-points): from 13 s (bands at 93 k-points) to 44 s (bands at 320 k-points) on 16 vCPUs (AMD EPYC), summing to 3.1 min.", "BoltzTraP2, band interpolation and Boltzmann transport, 4 runs (10 atoms, 6 bands): from 7 s (40 irreducible k-points) to 9 s (550 irreducible k-points) on 4 vCPUs (AMD EPYC), summing to 30 s.", "Together these used 54 vCPU-minutes."]}}